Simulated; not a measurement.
{"formula": "MnNi12Si3", "space_group": "P4/mmm", "property": "relaxed structure and formation energy", "method": {"name": "r²SCAN", "program": "dft", "known_error": "On magnetic metals in our tests, it missed measured formation enthalpies by 0.08 eV per atom and volumes by 2% on average. Its competing phases and elements may have used any of our builds. Put on one zero, their energies agreed within 0.13 meV per atom in nine of ten, but about one magnetic run in fifty ended in another state."}, "notes": ["A learned potential took the relaxation's first steps, and DFT finished it. No distortion of lower symmetry was looked for, except any that an order of spins or orbitals brings, so the crystal may be unstable against one.", "The hull is built from a list of measured and predicted phases of these elements, in the same method. Most of those were relaxed by a learned potential and then loosely by DFT, which in a few left the potential's cell as it was.", "In our tests the cohesive energies of 22 transition metals missed by 0.4 eV per atom on average, and a compound carries its elements' errors in proportion.", "The states at the Fermi level are averaged over about 0.1 eV.", "A label such as Ni1 counts that element's sites, in the structure's order.", "The formation energy is relative to antiferromagnetic δ-Mn (lower in r²SCAN than its usual form), ferromagnetic fcc Ni and diamond Si.", "Our list of phases has no other structure of this formula, so none was compared.", "r²SCAN can give a metal moments that are too large, or that the real one lacks, and can choose the wrong order."], "values": {"formation_energy_eV_per_atom": -0.364, "energy_above_hull_meV_per_atom": 14, "cohesive_energy_eV_per_atom": 4.93, "band_gap_eV": 0.0, "states_at_fermi_level_per_eV_per_atom": 0.61, "unenhanced_sommerfeld_coefficient_mJ_per_K2_per_mol_of_atoms": 1.45, "density_g_per_cm3": 8.25, "volume_Å3_per_atom": 10.61, "magnetic_order": "ferromagnetic", "kind_of_order_is_decided_in_this_method": true, "net_moment_μB_per_formula_unit": 6.99, "dimensions_of_bonding": 3, "is_polar": false, "nearest_neighbours_Å": {"Ni–Si": 2.42, "Ni–Ni": 2.44, "Mn–Ni": 2.47}, "neighbours": {"Mn": "12 Ni (4 at 2.47 and 8 at 2.52 Å) [cuboctahedron]", "Ni1": "4 Mn at 2.47 Å and 8 Ni at 2.52 Å [cuboctahedron]", "Ni2, Ni3 and Ni5": "8 Ni at 2.44 to 2.47 Å and 4 Si at 2.45 to 2.47 Å [cuboctahedron]", "Ni4": "2 Si at 2.42 Å, 8 Ni (2 at 2.45, 4 at 2.47 and 2 at 2.52 Å) and 2 Mn at 2.52 Å [cuboctahedron]", "Si1 and Si2": "12 Ni at 2.42 to 2.47 Å [cuboctahedron]"}, "shortest_distances_of_other_pairs_Å": {"Si–Si": 3.47, "Mn–Mn": 3.49, "Mn–Si": 3.5}, "lowest_mixture_of_other_formulas": [{"formula": "Ni3Si", "space_group": "Pm-3m", "share_of_atoms": 0.75, "formation_energy_eV_per_atom": -0.437, "structure_is_from": "the Materials Project"}, {"formula": "MnNi3", "space_group": "Pm-3m", "share_of_atoms": 0.25, "formation_energy_eV_per_atom": -0.203, "structure_is_from": "the Materials Project"}], "energy_above_that_mixture_meV_per_atom": 14}, "structure": {"cell": {"a": 3.491, "c": 13.928}, "sites": [["Mn", "1a", 0, 0, 0], ["Ni", "1c", 0.5, 0.5, 0], ["Ni", "1d", 0.5, 0.5, 0.5], ["Ni", "2h", 0.5, 0.5, 0.2542], ["Ni", "4i", 0, 0.5, 0.1303], ["Ni", "4i", 0, 0.5, 0.3763], ["Si", "1b", 0, 0, 0.5], ["Si", "2g", 0, 0, 0.251]], "relaxed_in": "r²SCAN", "before_relaxation": {"source": "a calculated one from the Alexandria database", "space_group": "P4/mmm", "cell": {"a": 3.529, "c": 13.998}, "sites": [["Mn", "1a", 0, 0, 0], ["Ni", "1c", 0.5, 0.5, 0], ["Ni", "1d", 0.5, 0.5, 0.5], ["Ni", "2h", 0.5, 0.5, 0.2528], ["Ni", "4i", 0, 0.5, 0.129], ["Ni", "4i", 0, 0.5, 0.3758], ["Si", "1b", 0, 0, 0.5], ["Si", "2g", 0, 0, 0.2504]]}}, "notes_on_the_results": {"notes": ["The relaxed crystal is itself among the listed phases, one from Alexandria."]}, "run_times": {"relaxation_and_ground_state": ["The learned potential PET-OMat, first guess at the structure, which DFT may not use (16 atoms): 11 s on 4 vCPUs (AMD EPYC).", "r²SCAN single point, 3 runs (16 atoms, spin-polarised): from 18 s (50 k-points) to 60 s (256 k-points, light settings) on 4 vCPUs (Intel Xeon), summing to 2.1 min.", "r²SCAN single point, 10 runs (spin-polarised): from 16 s (32 atoms, 128 k-points, light settings) to 84 s (16 atoms, 1,568 k-points) on 16 vCPUs, summing to 7.2 min.", "r²SCAN relaxation (16 atoms, 256 k-points, spin-polarised, 5 steps): 16 s on 16 vCPUs (AMD EPYC).", "r²SCAN single point with band energies (16 atoms, 1,568 k-points, bands at 141 k-points, spin-polarised): 73 s on 16 vCPUs (Intel Xeon).", "Together these used 2.5 vCPU-hours."]}}